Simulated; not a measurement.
{"formula": "CeVO4", "space_group": "I4_1/amd", "property": "relaxed structure and ground state", "method": {"name": "r²SCAN+D3", "program": "dft", "in_general": "The crystal is relaxed with density functional theory in a plane-wave PAW code, using r²SCAN+D3, with spin. That is r²SCAN, a meta-GGA functional, with the D3(BJ) correction for dispersion forces. DFT starts from a learned potential's guess (PET-MAD or PET-OMat) where that lies near the starting structure, and from the starting structure too where the guess goes far. A few collinear magnetic orders are tried wherever a moment survives, and the relaxation keeps the starting symmetry unless such an order lowers it. All this is at 0 K, for perfectly ordered crystals, without zero-point energy, spin–orbit coupling or a Hubbard U. D3 adds an attraction between pairs of atoms, whose strength goes by their elements and their numbers of neighbours. It is used with Becke–Johnson damping and without its three-body term. D4 has one, but its pair terms differ too, since they depend on charges and have other fitted numbers. In the binding between layers, chains or molecules, that difference outweighed the triples in about half of 38 crystals that we compared. For some elements the pairs' strength can change abruptly with the number of neighbours, which put steps of up to 75 meV per atom in the energies of their measured crystals as we scaled the cells. Such steps turned up with Cr, Mn, Fe, Co, Ni, Ge, Mo, Tc, Ru, Pd, In, Sn, W, Re, Tl and Pb, though seldom with some of them.", "caveats": ["The ground state's runs didn't search the filling of the open d or f shell, so a state of lower energy, perhaps with a gap, may have been missed."]}, "notes": ["r²SCAN leaves the 4f electron of trivalent Ce at the Fermi level, which can make an insulator a metal. A partly filled 4f shell has several states in r²SCAN, and a calculation can end in one that is up to 0.1 eV per atom above the lowest."], "caution": "Some of these results are doubtful; see the notes after them.", "structure": {"origin_choice": 2, "cell": {"a": 7.359, "c": 6.454}, "sites": [["Ce", "4a", 0, 0.75, 0.125], ["V", "4b", 0, 0.25, 0.375], ["O", "16h", 0, 0.0706, 0.2056]], "relaxed_in": "r²SCAN+D3", "starting_structure": "a measured one from the Crystallography Open Database", "before_relaxation": {"space_group": "I4_1/amd", "origin_choice": 2, "cell": {"a": 7.383, "c": 6.485}, "sites": [["Ce", "4a", 0, 0.75, 0.125], ["V", "4b", 0, 0.25, 0.375], ["O", "16h", 0, 0.0717, 0.2066]]}}, "values": {"volume_Å3_per_atom": 14.56, "density_g_per_cm3": 4.85, "formation_energy_eV_per_atom": -3.236, "band_gap_eV": 0.0, "magnetic_order": "ferromagnetic", "net_spin_moment_μB_per_formula_unit": 1.0, "largest_atomic_spin_moment_μB": 0.85}, "measured": ["Measured at an unlisted temperature: a = 7.383 Å and c = 6.485 Å (Zeitschrift für Naturforschung B 45, 598, 1990; COD 7223689). The relaxed volume is 1.1% smaller. In the measured cell, the relaxed fractional coordinates put every atom within 0.01 Å of its measured place."], "notes_on_the_results": {"notes": ["Relaxed CeVO₄: space group I4_1/amd, 12 atoms in the primitive cell, 14.56 Å³ per atom, 4.85 g/cm³", "Neighbours: Ce has 8 O (4 at 2.42 and 4 at 2.51 Å) [distorted CeO₈ triangular dodecahedron]. V has 4 O at 1.71 Å [VO₄ tetrahedron, angles 101 to 114°]. O has 1 V at 1.71 Å and 2 Ce at 2.42 and 2.51 Å. The shortest Ce–V distance is 3.23 Å.", "Formation energy: −3.236 eV per atom, from fcc Ce (space group Fm-3m), bcc V (space group Im-3m) and O₂ molecules.", "Magnetism: undecided, since the runs disagree on how the lowest states rank. One has opposed spins and no net moment, and the results here are for another, which is ferromagnetic, with a net moment of 1.00 μB per formula unit (μ₀M = 0.133 T). The moments within atomic spheres, whose radii are about 0.4 of each atom's shortest bond and so grow with it, are Ce 0.85, V 0.08 μB.", "This is the lowest state found from ten collinear starts. On the structure relaxed from parallel spins, rougher runs with fewer k-points give the states these energies in meV per Ce, by the share of Ce–Ce pairs that are opposed: half at 4.02 Å and none at 7.36 Å, −35; all at 4.02 Å and none at 7.36 Å, −33; 3/4 at 4.02 Å and half at 7.36 Å, −33; parallel, 0. The lowest of them had no final run. The list leaves out further states, from +2.9 up.", "The list's differences are far larger than the final runs', so its states probably have other fillings of the orbitals, and those differences aren't couplings of the spins.", "Band gap (r²SCAN+D3): none, or under 0.05 eV, as the valence and conduction bands touch or nearly do. The density of states at the Fermi level, averaged over about 0.1 eV, is 0.14 per eV per atom. Its spin polarisation is 84%, in favour of the majority spin. It is on the verge of being a half-metal, and isn't counted as one: the minority spin has a gap of 3.53 eV, with the Fermi level within 0.05 eV of its upper edge."]}, "run_times": {"this_calculation": ["r²SCAN+D3 single point, 10 runs: from 6 s (12 atoms, 5×5×5 k-mesh, light settings) to 2.1 min (24 atoms, 48 k-points, spin-polarised, light settings) on 4 vCPUs (AMD EPYC), summing to 5.9 min.", "r²SCAN+D3 single point, 7 runs (spin-polarised): from 21 s (12 atoms, 8×8×8 k-mesh) to 35 min (24 atoms, 256 k-points) on 16 vCPUs, summing to 58 min.", "r²SCAN+D3 relaxation, 4 runs (spin-polarised): from 50 s (12 atoms, 6×6×6 k-mesh, 5 steps) to 12 min (24 atoms, 108 k-points, 6 steps) on 16 vCPUs, summing to 18 min.", "r²SCAN+D3 relaxation, 2 runs (24 atoms, spin-polarised): 12 min (108 k-points, 6 steps) and 17 min (256 k-points, 4 steps) on 32 vCPUs (Intel Xeon).", "r²SCAN+D3 single point with band energies, 4 runs (12 atoms, 8×8×8 k-mesh, spin-polarised): from 14 s (bands at 20 k-points) to 31 s (bands at 427 k-points) on 16 vCPUs (AMD EPYC), summing to 78 s.", "s-dftd3, D3 dispersion energies at several volumes (12 atoms): 1 s on 4 vCPUs (AMD EPYC).", "Together these used 37 vCPU-hours."]}}